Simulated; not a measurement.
{"formula": "TlVCl2F", "space_group": "P4/mmm", "property": "Bader charges", "method": {"name": "r²SCAN+U (U = 1 eV on V), with Bader's analysis of the density", "program": "our DFT code", "known_error": "In our tests on over 100 crystals, our DFT code's and VASP's mean charges of an element differed by 0.01 e in the median, and by about 0.3 e at most, in perchlorates, where our DFT code's match a calculation with all the electrons."}, "notes": ["A Bader charge is not an oxidation state: in a salt it's usually smaller, and in an alloy it also counts how the atoms share the space.", "Our own script averages the atoms' charges, and gives any maximum of the density on a bond between two like atoms of a non-metal or metalloid to those atoms.", "The values leave out spin–orbit coupling.", "The remaining notes are on the crystal's structure and ground state.", "In our tests on five chlorides and bromides, the gap in r²SCAN with a U was up to 1.5 eV too narrow. We have tested no fluoride, whose gap may be several eV too narrow.", "With spin–orbit coupling a gap in r²SCAN+U is usually too narrow, so it needn't be nearer the real one than the gap without.", "r²SCAN+U can choose the wrong magnetic order, or give one to a crystal that really has none."], "structure": {"cell": {"a": 5.088, "c": 4.095}, "sites": [["Tl", "1a", 0, 0, 0], ["V", "1d", 0.5, 0.5, 0.5], ["Cl", "2e", 0, 0.5, 0.5], ["F", "1c", 0.5, 0.5, 0]], "relaxed_in": "r²SCAN+U (U = 1 eV on V)", "starting_structure": "a calculated one from the Alexandria database"}, "values": {"mean_charges_e": {"Tl": 0.78, "V": 1.55, "Cl": -0.75, "F": -0.82}, "mean_basin_volumes_Å3": {"Tl": 28.0, "V": 11.2, "Cl": 26.0, "F": 14.8}}, "ground_state": {"method": "r²SCAN+U", "program": "our DFT code", "energy_above_hull_meV_per_atom": 46, "magnetic_order": "antiferromagnetic"}, "run_times": {"this_property": ["Our DFT code, r²SCAN+U single point with Bader charges (10 atoms, 192 k-points, spin-polarised): 27 s on 4 vCPUs (Intel Xeon)."]}}